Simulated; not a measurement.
{"property": "binding of a point defect to a dislocation", "host": "BP", "host_structure": "zinc-blende", "dislocation": "30° Shockley partial", "burgers_vector": "1/6⟨112⟩, 1.85 Å long", "line": "⟨110⟩", "glide_plane": "{111}", "core": "B core", "form": "glide set, with its core atoms paired along the line", "defect": "Mg in place of B", "series": ["Substitutes for B, and its vacancy, at the 30° Shockley partial (B core) in BP, by defect", "Mg in place of B at the dislocations of BP, by dislocation"], "definition": "The defect's energy in the perfect crystal less that at its best place found at the core, each over the same cell without it, so that a positive value means attraction. The defect is defined by the atoms added and removed, and may take any shape. The main value has the Fermi level at the middle of each method's own gap, and on each side the charge that HSE06 makes stable there, among those found. The cores' own bands keep their filling.", "cell": "A periodic cell of 576 atoms, 12.8 Å long along the line, has two straight dislocations of opposite sign, joined by a ribbon of intrinsic stacking fault. Each lies 15 Å from the nearest other, and the cell was strained to cancel its mean stress, except along the line. The two cores are chemically unlike, and can carry opposite charges, which shifts each one's electrostatic potential. One dislocation takes the defect.", "method": "Plane-wave PAW DFT in our DFT code, at 0 K, with no vibrations or spin–orbit coupling. Every run has a cutoff of 330 eV (the middle of its fade, and below the program's default for many elements) and Gaussian smearing of 0.01 eV. r²SCAN relaxed the structures, at its own lattice. The values in HSE06 and a dielectric-dependent r²SCAN hybrid (11.4% exact exchange, which is 1/ε∞ in r²SCAN) are single points on those. Each supercell's energy follows our DFT code's search for lower electronic states, magnetic ones included. The reference is a perfect supercell of 576 atoms with the same length along the line. Forces are under 0.02 eV/Å, at the k-point (¼, ¼, ¼). Charged cells have Kumagai and Oba's correction, with r²SCAN's static permittivity (a mean of 8.8), and the two cells are aligned by the potential at the atoms farthest from the cores. A charge counts only where our own test finds its carriers bound to the defect, and not spread through the cell or along a core. A carrier that only a hybrid's own relaxation would trap is missed.", "search": "At the core the learned potential PET-MAD made 62 relaxations, from unlike sites and from random leaps. At each charge of the main search another learned potential relaxed 42 starts. DFT relaxed 23 structures: the lowest of those and some sites picked for their strain or bonding, and at other charges its own lowest and some with a bond opened. The perfect crystal was searched likewise, with 7 in DFT.", "known_errors": "This kind of calculation missed its small check against measurements. In Si, r²SCAN binds neutral O 44% and neutral B 90% more strongly than measured, and neutral Au 53% more weakly, though measurements average over sites. A weaker check of sites, mostly against images of nitride alloys, passed with 9 of 10: in eight cases in GaN, AlN and diamond (four from one experiment) r²SCAN puts the solute on the observed side of the core, as its size alone would, and in GaN it picks the dislocation that gathers more Al, but not the one that gathers more Mg. Binding energies in other hosts, and the charge levels, are unchecked. In 15 repeats, a cell with 1.8 times the atoms changed r²SCAN's binding by 0.025 eV (3%) on average, and by up to 0.08 eV (20%) for a charged dopant in GaAs. In 5, a longer line changed it by 0.016 eV (1%) on average. In 29 random cases, two searches from different seeds, one twice as wide and neither with exchanges of atoms, gave main values within 0.05 eV in 25. For a vacancy and an interstitial in SiC they differed by 0.6 and 0.7 eV (19 and 66%). In 6 cases the energy at some charge differed by over 0.1 eV, so the other charges and the levels are less sure. On 67 bindings in 14 semiconductors, r²SCAN in VASP differed by 0.024 eV (2%) on average, and at most by 0.18 eV (43%), for Cu in InP. That leaves out five in which VASP ended in another spin state, and those in which it gave no value. In 58 tests of r²SCAN, PBEsol and RPBE on small cells, these settings gave forces within 0.5% of those at 600 eV with the default cores.", "charge": {"at_the_core": 0, "in_the_perfect_crystal": -1}, "binding_energy_eV": {"r²SCAN": 1.36, "HSE06": 1.26, "dielectric-dependent r²SCAN hybrid": 1.38}, "by_charge": {"+3": {"r²SCAN at the core": "5 P + 4 B at 2.35–2.93 Å, 0.0 μB, but not stable while the clean core is neutral, so the core itself may hold these carriers", "r²SCAN in the perfect crystal": "leaves holes in a band"}, "+2": {"r²SCAN at the core": "5 P + 3 B at 2.34–2.71 Å, 1.0 μB, but not stable while the clean core is neutral, so the core itself may hold these carriers", "r²SCAN in the perfect crystal": "not calculated"}, "+1": {"r²SCAN at the core": "5 P + 3 B at 2.33–2.76 Å, 0.0 μB", "r²SCAN in the perfect crystal": "4 P at 2.28–2.29 Å, 0.0 μB, and metastable, as freeing carriers to a band gains 0.05 eV"}, "0": {"r²SCAN at the core": "4 P + 3 B at 2.30–2.77 Å, 1.0 μB", "r²SCAN in the perfect crystal": "4 P at 2.27–2.29 Å, 1.0 μB", "binding_eV": {"r²SCAN": 1.85, "HSE06": 1.91}}, "−1": {"r²SCAN at the core": "4 P at 2.29–2.31 Å, 0.0 μB", "r²SCAN in the perfect crystal": "4 P at 2.27 Å, 0.0 μB", "binding_eV": {"r²SCAN": 1.12, "HSE06": 1.11}}}, "charge_levels": {"about": "Transitions between the charges that count, in eV above the perfect crystal's valence edge, so with no shallow, hydrogen-like ones. HSE06 has only the charges that r²SCAN makes stable, or nearly so, in or near its gap, at the core or in the crystal. The core's are given only within the window in which the clean core stays neutral, as judged by the clean array's bands and by opening a bond to trap two carriers.", "r²SCAN": {"crystal's_gap": 1.42, "in_the_perfect_crystal": {"0/−1": 0.22}, "window": [0.15, 1.15], "at_the_core": {"+1/0": 0.62, "0/−1": 0.94}, "binding_eV_with_the_Fermi_level_at_the_window's_ends": [2.32, 1.12]}, "HSE06": {"crystal's_gap": 1.96, "in_the_perfect_crystal": {"0/−1": 0.33}, "window": [0.16, 1.69], "at_the_core": {"+1/0": 0.95, "0/−1": 1.13}, "binding_eV_with_the_Fermi_level_at_the_window's_ends": [2.71, 1.11]}}, "by_place": {"about": "r²SCAN's binding at each unlike place that it relaxed, with the charge −1 there and in the perfect crystal. It leaves out 2 where the defect didn't hold that charge or the other dislocation changed, which may be lower.", "columns": ["x from the core's middle (Å)", "y", "the clean site's volume (% over the crystal's)", "nearest atoms", "binding (eV)"], "rows": [[1.4, -2.2, 6.6, "4 P at 2.29–2.31 Å", 1.12], [1.4, -2.2, 5.3, "4 P at 2.29–2.32 Å", 1.04], [0.0, 0.6, -3.9, "2 B + 4 P at 2.23–2.63 Å", 0.93], [8.9, -7.5, 0.0, "4 P at 2.27 Å", -0.01, "between the dislocations"], [-0.5, 3.0, -6.2, "4 P + 3 B at 2.30–2.73 Å"]]}, "structures_in_r²SCAN": {"about": "Of the main states. Atoms are given in Å from the guest, with z along the line, and at the core y normal to {111}. The crystal's nearest neighbours are 1.96 Å apart. A Löwdin charge depends on its basis, and suits only a comparison of the two places.", "clean_core": {"period_ang": 6.42, "in_6.42_ang_of_line": {"rings_of_3_4_5_or_7_atoms": {"5": 3}, "atoms_without_their_four_usual_neighbours": {"B bonded to 1 B and 3 P": 2}}, "shortest_and_longest_bonds_ang": {"B–P": [1.9, 2.07], "B–B": [1.89, 1.89]}, "least_and_greatest_bond_angle_deg": [88, 128]}, "at_the_core": {"ang_from_the_core's_middle": 0.6, "side": "the extra half-plane's (compressed)", "clean_site's_Voronoi_volume_percent_over_the_crystal's": -3.9, "clean_site's_neighbours": {"B": 1, "P": 3}, "electron's_potential_energy_at_the_clean_site_over_the_far_atoms'_eV": 0.74, "nearest_atoms": "4 P + 3 B at 2.30–2.77 Å", "ang_off_its_site": 0.34, "host_atoms_that_moved_over_0.3_bonds": 1, "Lowdin_charge_e": 1.53, "moment_added_to_the_cell_muB": 1.0, "guest's_Hirshfeld_moment_muB": 0.07, "atoms": ["Mg 0.00 0.00 0.00", "P 2.04 -0.91 0.56", "B 0.16 0.02 -2.31", "P 0.17 2.08 1.01", "P -1.60 -0.88 1.43", "B -2.47 -0.17 -0.31", "P -1.52 -0.82 -1.95", "B -0.76 2.59 -0.60", "P 0.17 1.92 -2.25", "B 2.86 -0.16 -1.02", "P -2.55 1.82 -0.45", "B 1.65 -2.81 0.32", "P 1.82 -0.81 -2.64", "B 2.01 2.57 0.83", "P -0.33 -3.38 0.05", "B -1.32 -2.76 -1.65", "B -1.37 -2.81 1.58", "P 2.88 1.83 -0.82"]}, "in_the_perfect_crystal": {"nearest_atoms": "4 P at 2.27 Å", "ang_off_its_site": 0.01, "host_atoms_that_moved_over_0.3_bonds": 0, "Lowdin_charge_e": 1.46, "moment_added_to_the_cell_muB": 0.0, "charge_correction_eV": 0.1, "atoms": ["Mg 0.00 0.00 0.00", "P 1.09 -0.77 1.84", "P 1.09 -0.77 -1.84", "P -2.14 -0.77 0.00", "P 0.01 2.27 0.00", "B 0.02 -0.01 3.26", "B 0.02 -0.01 -3.27", "B -2.84 -0.01 1.63", "B -2.84 -0.01 -1.64", "B -0.93 2.68 1.63", "B -0.93 2.68 -1.64", "B -1.89 -2.69 0.00", "B 1.90 2.68 0.00", "B 0.97 -2.69 1.65", "B 2.86 -0.01 1.64", "B 0.97 -2.69 -1.65", "B 2.86 -0.01 -1.65"]}}, "run_times": ["r²SCAN relaxation of the host alone in the dipole's cell, with a search for lower electronic states, in our DFT code (576 atoms): 23 s on one H100.", "a search of a defect's sites and shapes, with the learned potential PET-MAD, 2 runs (576 atoms): 410 to 434 s each on 16 vCPUs (AMD EPYC 9755).", "r²SCAN relaxation of the defect in the dipole's cell, with a search for lower electronic states, in our DFT code, 23 runs (576 atoms): 19 to 88 s each on one H100.", "relaxations with a learned potential, and not DFT, 9 runs (576 atoms): 4 to 15 s each on one shared H100.", "r²SCAN relaxation of the host after the guest has left, in the dipole's cell, with a search for lower electronic states, in our DFT code, 7 runs (576 atoms): 20 to 32 s each on one H100.", "HSE06 single point of the defect in the dipole's cell, with a search for lower electronic states, in our DFT code, 5 runs (576 atoms): 36 to 71 s each on one H100.", "HSE06 single point of the host alone in the dipole's cell, with a search for lower electronic states, in our DFT code (576 atoms): 33 s on one H100.", "r²SCAN relaxation of carriers that the clean core traps, in the dipole's cell, with a search for lower electronic states, in our DFT code, 2 runs (576 atoms): 23 to 29 s each on one H100.", "dielectric-dependent r²SCAN hybrid single point of the defect in the dipole's cell, with a search for lower electronic states, in our DFT code (576 atoms): 56 s on one H100.", "dielectric-dependent r²SCAN hybrid single point of the host alone in the dipole's cell, with a search for lower electronic states, in our DFT code (576 atoms): 44 s on one H100.", "r²SCAN relaxation of the host alone in the perfect supercell, with a search for lower electronic states, in our DFT code (576 atoms): 20 s on one H100.", "r²SCAN relaxation of the defect in the perfect supercell, with a search for lower electronic states, in our DFT code, 7 runs (576 atoms): 20 to 53 s each on one H100.", "HSE06 single point of the defect in the perfect supercell, with a search for lower electronic states, in our DFT code, 3 runs (576 atoms): 38 to 125 s each on one H100.", "HSE06 single point of the host alone in the perfect supercell, with a search for lower electronic states, in our DFT code (576 atoms): 32 s on one H100.", "dielectric-dependent r²SCAN hybrid single point of the defect in the perfect supercell, with a search for lower electronic states, in our DFT code (576 atoms): 47 s on one H100.", "dielectric-dependent r²SCAN hybrid single point of the host alone in the perfect supercell, with a search for lower electronic states, in our DFT code (576 atoms): 41 s on one H100."]}